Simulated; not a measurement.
{"series": "Ions by the loss of H from SiH₃₋ₙ(NMe2)ₙ, in the gas", "what_changes": "the number of H ligands that NMe2 replaces, n", "about": "These values are gathered from the members' own records, and the series may have further members that aren't given here. A pair of members is compared in the methods that have both. The methods disagree on it if two put it in opposite orders, each by more than any stated margin, and it's otherwise too close to tell if one is within that margin. Signs are counted likewise. A percentage is null where the mean size is within the margin. Agreement between methods doesn't show that they're right.", "quantities": [{"quantity": "the threshold at 0 K of dissociative attachment, with the electron on what is lost, in eV", "methods_and_checks": ["A threshold is the least energy that an electron has to bring for the parts at rest, with no barrier or resonance calculated, and a negative one means that the step gives out energy. Single points in PySCF, in a triple-zeta basis with diffuse functions (quadruple zeta for CCSD(T)), on ωB97X-D3(BJ) structures, with a shared spin–orbit shift and, unless the value is vertical, zero-point energy. A member may never have been made. Each ion has the lowest form that any start reached. Other isomers weren't searched for, and may lie lower. Thresholds of attachment aren't checked against measurements."], "members": [{"member": "e⁻ + SiH3 → SiH2 + H⁻", "ωB97M-V": 2.05, "PBE0-D3(BJ)": 2.45, "r²SCAN-D4": 2.54, "B2GP-PLYP-D3(BJ)": 2.44, "CCSD(T)": 2.21}, {"member": "e⁻ + SiH2(NMe2) → SiH(NMe2) + H⁻", "ωB97M-V": 1.27, "PBE0-D3(BJ)": 1.64, "r²SCAN-D4": 1.67, "B2GP-PLYP-D3(BJ)": 1.62, "CCSD(T)": 1.38}, {"member": "e⁻ + SiH(NMe2)2 → Si(NMe2)2 + H⁻", "ωB97M-V": 0.97, "PBE0-D3(BJ)": 1.34, "r²SCAN-D4": 1.37, "B2GP-PLYP-D3(BJ)": 1.32, "CCSD(T)": 1.1}], "agreement": {"margin": 0.05, "all methods": {"on_each_member's_sign": {"agree": 3, "disagree": 0}, "on_each_pair's_order": {"agree": 3, "disagree": 0}}, "PBE0-D3(BJ) against ωB97M-V": {"on_each_member's_sign": {"agree": 3, "disagree": 0}, "on_each_pair's_order": {"agree": 3, "disagree": 0}, "mean_difference": 0.38, "mean_absolute_difference_as_percent_of_the_mean_size": 26.6, "mean_absolute_difference_in_changes_between_members_as_percent_of_their_mean_size": 2.8}, "r²SCAN-D4 against ωB97M-V": {"on_each_member's_sign": {"agree": 3, "disagree": 0}, "on_each_pair's_order": {"agree": 3, "disagree": 0}, "mean_difference": 0.43, "mean_absolute_difference_as_percent_of_the_mean_size": 30.1, "mean_absolute_difference_in_changes_between_members_as_percent_of_their_mean_size": 8.3}, "B2GP-PLYP-D3(BJ) against ωB97M-V": {"on_each_member's_sign": {"agree": 3, "disagree": 0}, "on_each_pair's_order": {"agree": 3, "disagree": 0}, "mean_difference": 0.363, "mean_absolute_difference_as_percent_of_the_mean_size": 25.4, "mean_absolute_difference_in_changes_between_members_as_percent_of_their_mean_size": 3.7}, "CCSD(T) against ωB97M-V": {"on_each_member's_sign": {"agree": 3, "disagree": 0}, "on_each_pair's_order": {"agree": 3, "disagree": 0}, "mean_difference": 0.133, "mean_absolute_difference_as_percent_of_the_mean_size": 9.3, "mean_absolute_difference_in_changes_between_members_as_percent_of_their_mean_size": 4.6}}}, {"quantity": "the threshold at 0 K of dissociative ionisation, in eV", "methods_and_checks": ["A threshold is the least energy that an electron has to bring for the parts at rest, with no barrier or resonance calculated, and a negative one means that the step gives out energy. Single points in PySCF, in a triple-zeta basis with diffuse functions (quadruple zeta for CCSD(T)), on ωB97X-D3(BJ) structures, with a shared spin–orbit shift and, unless the value is vertical, zero-point energy. A member may never have been made. Each ion has the lowest form that any start reached. Other isomers weren't searched for, and may lie lower. The check that follows covers only the members that are marked as within it. On 16 measured thresholds of dissociative ionisation (of halomethanes, three hydrides and three carbonyls), ωB97M-V is off by a mean of 0.25 eV (2.1%), which passes the limit of 3% that was set beforehand, as do its trends."], "members": [{"member": "e⁻ + SiH3 → SiH2⁺ + H + 2 e⁻", "ωB97M-V": 11.86, "PBE0-D3(BJ)": 11.96, "r²SCAN-D4": 12.09, "B2GP-PLYP-D3(BJ)": 11.85, "CCSD(T)": 12.03}, {"member": "e⁻ + SiH2(NMe2) → SiH(NMe2)⁺ + H + 2 e⁻", "ωB97M-V": 10.14, "PBE0-D3(BJ)": 10.14, "r²SCAN-D4": 10.16, "B2GP-PLYP-D3(BJ)": 10.06, "CCSD(T)": 10.18}, {"member": "e⁻ + SiH(NMe2)2 → Si(NMe2)2⁺ + H + 2 e⁻", "ωB97M-V": 9.29, "PBE0-D3(BJ)": 9.27, "r²SCAN-D4": 9.28, "B2GP-PLYP-D3(BJ)": 9.21, "CCSD(T)": 9.35}], "agreement": {"margin": 0.05, "all methods": {"on_each_member's_sign": {"agree": 3, "disagree": 0}, "on_each_pair's_order": {"agree": 3, "disagree": 0}}, "PBE0-D3(BJ) against ωB97M-V": {"on_each_member's_sign": {"agree": 3, "disagree": 0}, "on_each_pair's_order": {"agree": 3, "disagree": 0}, "mean_difference": 0.0267, "mean_absolute_difference_as_percent_of_the_mean_size": 0.4, "mean_absolute_difference_in_changes_between_members_as_percent_of_their_mean_size": 4.7}, "r²SCAN-D4 against ωB97M-V": {"on_each_member's_sign": {"agree": 3, "disagree": 0}, "on_each_pair's_order": {"agree": 3, "disagree": 0}, "mean_difference": 0.08, "mean_absolute_difference_as_percent_of_the_mean_size": 0.8, "mean_absolute_difference_in_changes_between_members_as_percent_of_their_mean_size": 9.3}, "B2GP-PLYP-D3(BJ) against ωB97M-V": {"on_each_member's_sign": {"agree": 3, "disagree": 0}, "on_each_pair's_order": {"agree": 3, "disagree": 0}, "mean_difference": -0.0567, "mean_absolute_difference_as_percent_of_the_mean_size": 0.5, "mean_absolute_difference_in_changes_between_members_as_percent_of_their_mean_size": 2.7}, "CCSD(T) against ωB97M-V": {"on_each_member's_sign": {"agree": 3, "disagree": 0}, "on_each_pair's_order": {"agree": 3, "disagree": 0}, "mean_difference": 0.09, "mean_absolute_difference_as_percent_of_the_mean_size": 0.9, "mean_absolute_difference_in_changes_between_members_as_percent_of_their_mean_size": 5.1}}}, {"quantity": "the threshold at 0 K of dissociative attachment, with the electron on what remains, in eV", "methods_and_checks": ["A threshold is the least energy that an electron has to bring for the parts at rest, with no barrier or resonance calculated, and a negative one means that the step gives out energy. Single points in PySCF, in a triple-zeta basis with diffuse functions (quadruple zeta for CCSD(T)), on ωB97X-D3(BJ) structures, with a shared spin–orbit shift and, unless the value is vertical, zero-point energy. A member may never have been made. Each ion has the lowest form that any start reached. Other isomers weren't searched for, and may lie lower. Thresholds of attachment aren't checked against measurements."], "members": [{"member": "e⁻ + SiH3 → SiH2⁻ + H", "ωB97M-V": 1.84, "PBE0-D3(BJ)": 1.79, "r²SCAN-D4": 1.84, "B2GP-PLYP-D3(BJ)": 1.92, "CCSD(T)": 1.86}, {"member": "e⁻ + SiH2(NMe2) → SiH(NMe2)⁻ + H", "ωB97M-V": 2.05, "PBE0-D3(BJ)": 2.03, "r²SCAN-D4": 2.08, "B2GP-PLYP-D3(BJ)": 2.12, "CCSD(T)": 2.04}], "agreement": {"margin": 0.05, "all methods": {"on_each_member's_sign": {"agree": 2, "disagree": 0}, "on_each_pair's_order": {"agree": 1, "disagree": 0}}, "PBE0-D3(BJ) against ωB97M-V": {"on_each_member's_sign": {"agree": 2, "disagree": 0}, "on_each_pair's_order": {"agree": 1, "disagree": 0}, "mean_difference": -0.035, "mean_absolute_difference_as_percent_of_the_mean_size": 1.8, "mean_absolute_difference_in_changes_between_members_as_percent_of_their_mean_size": 14.3}, "r²SCAN-D4 against ωB97M-V": {"on_each_member's_sign": {"agree": 2, "disagree": 0}, "on_each_pair's_order": {"agree": 1, "disagree": 0}, "mean_difference": 0.015, "mean_absolute_difference_as_percent_of_the_mean_size": 0.8, "mean_absolute_difference_in_changes_between_members_as_percent_of_their_mean_size": 14.3}, "B2GP-PLYP-D3(BJ) against ωB97M-V": {"on_each_member's_sign": {"agree": 2, "disagree": 0}, "on_each_pair's_order": {"agree": 1, "disagree": 0}, "mean_difference": 0.075, "mean_absolute_difference_as_percent_of_the_mean_size": 3.9, "mean_absolute_difference_in_changes_between_members_as_percent_of_their_mean_size": 4.8}, "CCSD(T) against ωB97M-V": {"on_each_member's_sign": {"agree": 2, "disagree": 0}, "on_each_pair's_order": {"agree": 1, "disagree": 0}, "mean_difference": 0.005, "mean_absolute_difference_as_percent_of_the_mean_size": 0.8, "mean_absolute_difference_in_changes_between_members_as_percent_of_their_mean_size": 14.3}}}]}